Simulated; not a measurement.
{"formula": "Sc3RhInGa2Ge2", "space_group": "Amm2", "property": "orbital make-up of the electronic states", "method": {"name": "r²SCAN, with Löwdin's projections of the states", "program": "our DFT code", "known_error": "In our tests on 61 crystals, our DFT code and VASP agreed within 0.05 eV on a centre and 1 point on a share nine times in ten, but another choice of orbitals often changes a share by 10 to 60% of itself, and typically moves a centre by 0.1 eV, or by 0.3 for an early metal's d and 0.7 for a metal's p."}, "notes": ["Our DFT code projects the states on free atoms' orbitals, made orthogonal by Löwdin's method, and our own script averages over energy, so counts and shares are approximate.", "A shell's centre is the mean energy of the middle 80% of its filled states, over all its element's atoms, and its marks are the means around their 10% and 90% points. Its count includes its share of the bonds, so a formally empty shell has one too.", "Energies are from the Fermi level, and states are counted down to −12 eV, or −17 for Sc 3d, In 5s, In 5p, Ga 4s, Ga 4p, Ge 4s and Ge 4p. A shell may have gaps between its marks, so its centre is a mean and needn't be a level. Weight in a distant band can pull a mark far out, and the centre too.", "Densities of states are of both spins, and are converged to about 5%, except beside narrow peaks and in dips. Those at the Fermi level are averaged over about 0.1 eV, so beside a steep edge they take in its tail.", "The rest of the states lies in shells that aren't named, such as most elements' outer s, or in no orbital, as between the atoms. Most metals' empty p shells aren't projected on, so their neighbours' counts and shares take in part of that weight.", "The d shell of Sc is wide enough to take in part of the neighbours' states, so its weight in the filled states and at the Fermi level can be too high.", "These states are calculated without spin–orbit coupling, which would split In 5p."], "values": {"filled_shells": {"Sc 3d": {"electrons_per_atom": 1.9, "centre_eV": -2.35, "lower_mark_eV": -6.5, "upper_mark_eV": -0.4}, "Rh 4d": {"electrons_per_atom": 8.4, "centre_eV": -3.1, "lower_mark_eV": -4.7, "upper_mark_eV": -1.9}, "In 5s": {"electrons_per_atom": 1.0, "centre_eV": -6.96, "lower_mark_eV": -10.4, "upper_mark_eV": -2.7}, "In 5p": {"electrons_per_atom": 2.3, "centre_eV": -4.0, "lower_mark_eV": -9.3, "upper_mark_eV": -1.1}, "Ga 4s": {"electrons_per_atom": 1.1, "centre_eV": -7.44, "lower_mark_eV": -10.8, "upper_mark_eV": -2.9}, "Ga 4p": {"electrons_per_atom": 2.3, "centre_eV": -4.05, "lower_mark_eV": -9.1, "upper_mark_eV": -1.2}, "Ge 4s": {"electrons_per_atom": 1.3, "centre_eV": -9.45, "lower_mark_eV": -11.2, "upper_mark_eV": -4.8}, "Ge 4p": {"electrons_per_atom": 3.2, "centre_eV": -3.52, "lower_mark_eV": -7.1, "upper_mark_eV": -1.6}}, "states_at_the_fermi_level_per_eV_per_atom": 0.28, "mean_states_per_eV_per_atom_in_ranges_from_the_fermi_level": {"−1.5 to 0 eV": 0.33, "−0.3 to 0 eV": 0.25, "0 to 0.3 eV": 0.41, "0 to 1.5 eV": 0.66}, "shares_at_the_fermi_level_percent": {"Sc 3d": 64, "Ga 4p": 10, "Rh 4d": 8, "In 5p": 6, "Ge 4p": 5, "Ge 4s": 1, "Ga 4s": 1, "the rest": 5}, "states_at_the_fermi_level_per_eV_per_atom_of_its_element": {"Sc 3d": 0.54, "Rh 4d": 0.21, "In 5s": 0.008, "In 5p": 0.15, "Ga 4s": 0.013, "Ga 4p": 0.13, "Ge 4s": 0.014, "Ge 4p": 0.063}}, "structure": {"cell": {"a": 4.064, "b": 11.677, "c": 6.853}, "sites": [["Sc", "2a", 0, 0, 0], ["Sc", "4d", 0, 0.2075, 0.3869], ["Rh", "2a", 0, 0, 0.6125], ["In", "2b", 0.5, 0, 0.3502], ["Ga", "4e", 0.5, 0.1204, 0.7182], ["Ge", "4e", 0.5, 0.1718, 0.0877]], "relaxed_in": "r²SCAN", "starting_structure": "a calculated one from the Open Quantum Materials Database"}, "ground_state": {"method": "r²SCAN", "program": "our DFT code", "energy_above_hull_meV_per_atom": 20, "magnetic_order": "none"}, "notes_on_the_results": {"notes": ["Within 1.5 eV of the Fermi level the density of states, per eV and atom and averaged over about 0.1 eV, is highest (1.05) at +1.00 eV. Within 1.5 eV of the Fermi level it is lowest (0.19) at −0.65 eV."]}, "run_times": {"this_property": ["Our DFT code, r²SCAN single point with density of states (9 atoms, 324 k-points, 1,936-point k-mesh for the density of states): 41 s on 16 vCPUs (AMD EPYC)."]}}